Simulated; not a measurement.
{"formula": "Ba3P3O10Cl", "space_group": "Pca2_1", "property": "relaxed structure and ground state", "method": {"name": "optB88-vdW", "program": "VASP 6.6.1", "in_general": "The crystal is relaxed with density functional theory in VASP, a plane-wave PAW code, using optB88-vdW, a nonlocal van der Waals functional, with spin. DFT starts from a learned potential's guess (PET-MAD or PET-OMat) where that lies near the starting structure, and from the starting structure too where the guess goes far. A few collinear magnetic orders are tried wherever a moment survives, and the relaxation keeps the starting symmetry unless such an order lowers it. All this is at 0 K, for perfectly ordered crystals, without zero-point energy, spin–orbit coupling or a Hubbard U. VASP gives the energies, forces and stresses, and our own optimiser moves the atoms and the cell, with the stress corrected for the finite cutoff."}, "structure": {"cell": {"a": 14.247, "b": 5.595, "c": 14.214}, "sites": [["Ba", "4a", 0.0578, 0.0124, 0], ["Ba", "4a", 0.1826, 0.5005, 0.4249], ["Ba", "4a", 0.2024, 0.9982, 0.7128], ["P", "4a", 0.0324, 0.5007, 0.6536], ["P", "4a", 0.0836, 0.5149, 0.861], ["P", "4a", 0.1806, 0.49, 0.1297], ["O", "4a", 0.0086, 0.5192, 0.9376], ["O", "4a", 0.0227, 0.5445, 0.7643], ["O", "4a", 0.0471, 0.2386, 0.633], ["O", "4a", 0.0693, 0.4046, 0.1237], ["O", "4a", 0.0997, 0.6767, 0.609], ["O", "4a", 0.1377, 0.2789, 0.8574], ["O", "4a", 0.1487, 0.7331, 0.8659], ["O", "4a", 0.1869, 0.7376, 0.0849], ["O", "4a", 0.2117, 0.4837, 0.2319], ["O", "4a", 0.2241, 0.2893, 0.0701], ["Cl", "4a", 0.1184, 0.9963, 0.3574]], "relaxed_in": "optB88-vdW", "starting_structure": "a measured one from the Crystallography Open Database", "before_relaxation": {"space_group": "Pca2_1", "cell": {"a": 14.277, "b": 5.597, "c": 14.159}, "sites": [["Ba", "4a", 0.0577, 0.0127, 0], ["Ba", "4a", 0.1829, 0.4991, 0.4269], ["Ba", "4a", 0.2027, 0.9973, 0.7132], ["P", "4a", 0.0349, 0.5034, 0.6515], ["P", "4a", 0.0852, 0.5137, 0.8594], ["P", "4a", 0.1774, 0.4913, 0.1316], ["O", "4a", 0.0082, 0.5182, 0.9326], ["O", "4a", 0.0298, 0.5447, 0.7604], ["O", "4a", 0.0508, 0.2467, 0.6299], ["O", "4a", 0.0676, 0.4099, 0.1254], ["O", "4a", 0.098, 0.6797, 0.605], ["O", "4a", 0.1385, 0.2804, 0.8571], ["O", "4a", 0.1481, 0.7301, 0.8671], ["O", "4a", 0.1841, 0.7352, 0.0879], ["O", "4a", 0.208, 0.4827, 0.2329], ["O", "4a", 0.2205, 0.2921, 0.0728], ["Cl", "4a", 0.1205, 0.9963, 0.3612]]}}, "values": {"volume_Å3_per_atom": 16.66, "density_g_per_cm3": 4.11, "formation_energy_eV_per_atom": -2.893, "band_gap_eV": 5.29, "least_direct_gap_eV": 5.29, "magnetic_order": "none"}, "measured": ["Measured at an unlisted temperature: a = 14.277 Å, b = 5.597 Å and c = 14.159 Å (Yu et al., Journal of the American Chemical Society, 2013; COD 4120694). The relaxed volume is 0.1% larger. In the measured cell, the relaxed fractional coordinates put every atom within 0.12 Å of its measured place."], "notes_on_the_results": {"notes": ["Relaxed Ba₃P₃O₁₀Cl: space group Pca2_1, 68 atoms in the primitive cell, 16.66 Å³ per atom, 4.11 g/cm³", "Neighbours: Ba1 has 9 O at 2.68 to 3.23 Å and 1 Cl at 3.23 Å [1 more O at 3.83 Å]. Ba2 has 7 O at 2.72 to 3.22 Å and 2 Cl at 3.07 and 3.12 Å [2 more O at 3.72 to 3.82 Å]. Ba3 has 8 O at 2.74 to 3.14 Å and 1 Cl at 3.28 Å [1 more O at 3.68 Å]. P1, P2 and P3 have 4 O at 1.51 to 1.66 Å. O1, O5, O6, O9 and O10 have 1 P at 1.51 to 1.54 Å and 3 Ba at 2.72 to 3.23 Å. O2 has 2 P at 1.60 and 1.63 Å (140° apart). O3 has 1 P at 1.51 Å and 2 Ba at 2.79 and 2.83 Å. O4 has 2 P at 1.60 and 1.66 Å (139° apart) and 1 Ba at 2.82 Å. O7 has 1 P at 1.53 Å and 3 Ba (1 at 2.74, 1 at 2.78 and 1 at 2.86 Å). O8 has 1 P at 1.53 Å and 3 Ba (1 at 2.68, 1 at 2.81 and 1 at 3.22 Å). Cl has 4 Ba at 3.07 to 3.28 Å. The shortest Ba–P distance is 3.43 Å.", "Formation energy: −2.893 eV per atom, from bcc Ba (space group Im-3m), black P (space group Cmce; measured enthalpies usually start from red P or else from white P, which lies higher), O₂ molecules and Cl₂ molecules.", "Magnetism: no moments survive from a start with parallel spins.", "Band gap (optB88-vdW): 5.29 eV, direct, at Γ."]}, "run_times": {"this_calculation": ["The learned potential PET-MAD, first guess at the structure, which DFT may not use (68 atoms): 23 s on 4 vCPUs (Intel Xeon).", "VASP, optB88-vdW single point, 2 runs (68 atoms): 8.5 min (4 k-points, spin-polarised, light settings) and 16 min (24 k-points) on 32 vCPUs (Intel Xeon).", "The learned potential PET-OMat, finite-difference Hessian to precondition DFT's relaxation (68 atoms): 26 s on 4 vCPUs (AMD EPYC).", "VASP, optB88-vdW relaxation (68 atoms, 4 k-points, 5 steps): 27 min on 32 vCPUs (Intel Xeon).", "VASP, optB88-vdW single point with band energies (68 atoms, 8 k-points, bands at 23 k-points): 25 min on 32 vCPUs (AMD EPYC).", "Together these used 41 vCPU-hours."]}}